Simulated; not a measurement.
{"formula": "Cs4SeS", "space_group": "P4/mmm", "property": "refractive index and optical absorption", "method": {"name": "r²SCAN+rVV10 by independent particles, moved to HSE06's gap, without excitons, local fields, phonons or spin–orbit coupling", "program": "dft", "known_error": "In our tests on 54 crystals with direct gaps over 1.2 eV, it missed the refractive index measured below the gap by 3% on average, while Abbe numbers were about a quarter too high, and absorption near the edge was often only half the measured."}, "notes": ["The onsets share the error of HSE06's gap. In our tests on 150 semiconductors to which it gave 1 to 4 eV, HSE06 missed the measured gap by 0.3 eV on average, and was up to about 1 eV too narrow in ionic ones.", "The remaining notes are on the crystal's structure and ground state.", "The gap in r²SCAN+rVV10 is typically 20 to 30% too narrow, by our tests."], "structure": {"cell": {"a": 5.797, "c": 8.231}, "sites": [["Cs", "4i", 0, 0.5, 0.2573], ["Se", "1a", 0, 0, 0], ["S", "1d", 0.5, 0.5, 0.5]], "relaxed_in": "r²SCAN+rVV10", "starting_structure": "a calculated one from the Open Quantum Materials Database"}, "values": {"refractive_index_at_long_wavelengths": 1.88, "electronic_permittivity": 3.54, "refractive_index_at_589_nm": 1.98, "refractive_index_at_589_nm_by_polarisation": {"across c": 1.97, "along c": 1.98}, "birefringence_at_long_wavelengths": 0.002, "birefringence_at_589_nm": 0.002, "abbe_number": 12, "onset_of_direct_absorption_at_1_per_μm_eV": 3.4, "onset_above_band_gap_eV": 0.61, "onset_of_direct_absorption_at_10_per_μm_eV": 3.62, "direct_absorption_at_589_nm_per_μm": 0, "efficiency_of_an_ideal_solar_cell_0.5_μm_thick_by_direct_absorption_percent": 1.6}, "ground_state": {"method": "r²SCAN+rVV10", "program": "dft", "energy_above_hull_meV_per_atom": 18, "magnetic_order": "none"}, "notes_on_the_results": {"notes": ["Every transition is moved up by 0.67 eV, which makes the least direct gap 2.80 eV, as in HSE06. That is also its band gap.", "The transition across r²SCAN+rVV10's least direct gap, at Γ, is weak: its Kane energy 2|p|²/m is 0.02 eV, as a mean over polarisations (0.03 across c and 0.00 along c). That is summed over the 2 transitions within about 0.03 eV of the lowest. The first transition at that point whose mean Kane energy is 1 eV or more lies 0.62 eV higher.", "Direct absorption that is under 1 per μm, but can still matter in a thick piece, begins at the least direct gap of 2.80 eV.", "Up to 10 eV, the mean ε₂, smoothed by 0.1 eV, has peaks of 5.5 at 4.1 eV, 4.6 at 5.5 eV and 3.9 at 7.5 eV.", "Sunlight (AM1.5G) offers 3.1 mA/cm² above the band gap of 2.80 eV, of which a film 500 nm thick on a mirror, with no reflection at its front, absorbs 0.7. With only the radiative loss of a perfect absorber with that gap, a film's efficiency would be 1.6%."]}, "run_times": {"this_property": ["HSE06 single point (6 atoms, 32 k-points): 13 s on 16 vCPUs (Intel Xeon).", "r²SCAN+rVV10 single point with independent-particle optics (6 atoms, 64 k-points, 75 bands, k·p interpolation between the k-points): 26 s on 4 vCPUs (AMD EPYC).", "r²SCAN+rVV10 single point with independent-particle optics (6 atoms, 64 k-points, 1 k-point for the optics, 15 empty bands): 11 s on 4 vCPUs (AMD EPYC).", "Together these used 5.9 vCPU-minutes."]}}